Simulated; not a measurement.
{"title": "HF breaking the Si–Si dimer bond of (*O)₂(*SiH)SiF, with H₂O as the proton's relay, on Si(100)-(2×1), with one H on each dimer atom", "sort": "cleavage of a dimer bond", "process": "chemical etching, by neutral molecules or atoms in a vacuum, with no ions, light or solvent", "equation": "(*O)₂(*SiH)SiF + HF(g) + H₂O(g) → (*O)₂SiF₂ + *SiH₂ + H₂O(g)", "notation": "A star marks an atom that is bound to the rest of the solid, a dot a dangling bond, and (g) one molecule or atom in the gas.", "surface": "Si(100)-(2×1), with one H on each dimer atom. An O atom was put into each of two of the reacting atom's bonds to the solid. On the reacting Si atom, F took the place of H.", "molecules": ["HF, hydrogen fluoride", "H₂O, water"], "series": [{"series": "A molecule breaks one of a surface atom's bonds (the etchant: HF; the surface: Si(100)-(2×1), with one H on each dimer atom; the site: 1; the bond: to *SiH (a dimer bond); the atom's end groups: F; the atom's bonds to the solid: 3; the O atoms in its back bonds: 2)", "what_changes": "the proton's relay", "here": "H₂O"}, {"series": "A molecule breaks one of a surface atom's bonds (the etchant: HF; the proton's relay: H₂O; the surface: Si(100)-(2×1), with one H on each dimer atom; the site: 1; the atom's end groups: F; the atom's bonds to the solid: 3; the O atoms in its back bonds: 2; the kind of bond: one to the solid)", "what_changes": "the bond", "here": "to *SiH (a dimer bond)"}, {"series": "A molecule breaks one of a surface atom's bonds (the etchant: HF; the proton's relay: H₂O; the surface: Si(100)-(2×1), with one H on each dimer atom; the site: 1; the bond: to *SiH (a dimer bond); the atom's end groups: F; the atom's bonds to the solid: 3)", "what_changes": "the O atoms in its back bonds", "here": "2"}], "method": {"slab": "The slab was cut from the bulk crystal, with 7 atomic layers and an H-capped back. The lowest 2 layers and their H are held. For this record DFT relaxed all but the 32 held atoms of the slab's 82 (Si₅₆H₂₃O₂F), in a periodic cell of 10.87 by 10.87 Å at 90° (1.18 nm²) that is 27.5 Å high.", "dft": "Plane-wave PAW DFT, with a cutoff of 570 eV (around which the plane waves fade out), a 2×2 mesh of k-points shifted from Γ by 0.5 and 0.5 of a step, Gaussian smearing of 0.01 eV and a dipole correction. Each gas is one molecule in a box, at the same cutoff. Structures were converged on r²SCAN+rVV10's own forces, to 0.03 eV/Å unless a doubt says otherwise, by our optimiser, in which a learned potential only chooses the next point. Each energy is then a single point with a search for lower electronic states, magnetic ones included. The values in HSE06-D3(BJ), rev-vdW-DF2, RPBE and ωB97M-V are such single points on r²SCAN+rVV10's structures, and not those methods' own minima or saddles. RPBE has no dispersion term, so can put a state that dispersion binds, as it does a large adsorbed molecule, far too high.", "search": "Paths were searched with the potential PET-MAD (PET-MAD-S 1.6, learned from r²SCAN without spin), with D3(BJ) added. From 1 choice of reacting atoms it relaxed 208 poses with the bonds half made, tried to climb from 30 of them to saddles, and drove the bonds from 16 other starts, and found 14 paths, repeats included. 6 of the lowest paths were then tried in DFT. The record gives one that runs downhill from the gas if there is one, and otherwise the lowest, preferring those without side reactions. Each saddle has a negative curvature in DFT, and was followed down on both sides. A lower path, or another reaction altogether, may exist. Any barrier between the gas and the path's start wasn't searched for in DFT. Beside those counts, a second search from 40 new starts, with another learned potential, offered DFT one further path. The path that is given came from it. The lowest product was also sought by a second search, from new starts. Adsorbed forms were then sought again, by 236 relaxations on PET-MAD, this time also keeping those in which a proton passes to a base. DFT relaxed none of the new forms.", "clusters": "A value “on a cluster” is the slab's in ωB97M-V, plus the named method's less ωB97M-V's on H12F2O3Si4, which is cut from each structure around the reacting atoms, with H on its 8 cut bonds. A gas is its own cluster. Those runs are the DFT code's, all-electron and scalar-relativistic, with the functionals in x2c-TZVPPall with added diffuse functions, and with no counterpoise correction. CCSD(T) is on restricted Hartree–Fock orbitals, with a frozen core and frozen natural orbitals, in x2c-TZVPPall, and MP2 adds the step to x2c-QZVPPall with diffuse functions, without extrapolating. Whatever the cluster leaves out, such as most of a molecule's binding by dispersion, stays the hybrid's. As a test of the cut, the change from r²SCAN+rVV10 to ωB97M-V in the barrier differs by 0.08 eV between cluster and slab, or 6% of that value.", "zero_point_terms": "They are harmonic, from the vibrations of 13 atoms at and around the reacting bonds, with all the others held.", "warnings": "The optimiser's points go through the program's interface for dynamics, which can warn of a trajectory's energy whenever the search jumps to an unrelated structure. A real change of electronic state at a given structure shows against its single point, and is then listed as a doubt."}, "known_errors": ["Where 17 saddles from the same search were set against experiments, mostly for small molecules on silicon and metals, r²SCAN+rVV10's energy from the gas was off by 0.38 eV on average (70% of their mean size), and too low in 16. Against seven measured activation energies of eliminations from silanes, halodisilanes and germanes in the gas, r²SCAN+rVV10 with zero-point terms was off by 0.18 eV on average (8%), and missed our mark on the changes between like reactions (0.28 eV off, or about 100% of their mean size). On those molecules ωB97M-V (7%) and CCSD(T) (5%) met our marks. The highest step of one atom's removal didn't predict the measured activation energies of eight whole etches of Si and SiO₂, and missed our mark. Three of those, all by halogens or their atoms, had a stage for which no path to a stable product was found, and the other five were off by 0.8 eV on average (about 80%).", "In a random 44 steps with a whole barrier, a harder search from another seed moved that by a mean 0.04 eV (3%), and lowered no highest saddle by over 0.05 eV, but in two it found only a barrier 0.3 or 0.5 eV (5 or 48%) higher. Of eight with a partial or stray path, it lowered one by 1.05 eV (75% of those barriers' mean). Of 11 with no barrier, it gave a saddle in one. ", "Energies are electronic ones, extrapolated to no smearing, with no zero-point, thermal or entropy terms and no spin–orbit coupling. They hold for this slab and coverage, and the slab's size wasn't varied for this case.", "A lower adsorbed form may still lie nearby. "], "doubts": ["This is the flat monohydride, whereas a wafer that was last cleaned in HF is rougher and richer in H."], "reacting_bonds": {"mechanism_searched": "The reacting Si atom gains F, and the Si atom from which it parts gains H. The proton goes by way of H₂O, which takes it and gives up one of its own.", "site_and_mechanism": "by a relay", "bonds_to_form": ["Si49–F83", "O85–H84", "Si52–H86"], "bonds_to_break": ["F83–H84", "O85–H86", "Si49–Si52"]}, "outcome": "One saddle was found on the path.", "values": [{"quantity": "barrier", "definition": "The energy of the saddle less that of the adsorbed complex. The path itself starts 0.13 eV above the latter, and no barrier between those two was calculated.", "eV": {"r²SCAN+rVV10": 1.2, "CCSD(T) on a cluster": 1.5, "HSE06-D3(BJ)": 1.21, "rev-vdW-DF2": 1.17, "RPBE": 1.35, "ωB97M-V": 1.37}, "agreement": "The slab's 4 methods with dispersion span 0.20 eV, or 17% of r²SCAN+rVV10's value.", "zero_point_term_to_add_eV": {"r²SCAN+rVV10": -0.01}}, {"quantity": "saddle's energy from the gas", "definition": "The energy of the saddle less that of the reactants apart. It's negative where the saddle lies below the gas's level.", "eV": {"r²SCAN+rVV10": 0.32, "CCSD(T) on a cluster": 0.77, "HSE06-D3(BJ)": 0.48, "rev-vdW-DF2": 0.42, "RPBE": 1.13, "ωB97M-V": 0.57}, "agreement": "The slab's 4 methods with dispersion agree on the sign, and span 0.25 eV, or 78% of r²SCAN+rVV10's value. RPBE, without dispersion, has the same sign as r²SCAN+rVV10.", "zero_point_term_to_add_eV": {"r²SCAN+rVV10": 0.16}}, {"quantity": "reverse barrier", "definition": "The energy of the saddle less that of the path's end.", "eV": {"r²SCAN+rVV10": 2.55, "CCSD(T) on a cluster": 3.03, "HSE06-D3(BJ)": 2.45, "rev-vdW-DF2": 2.41, "RPBE": 2.47, "ωB97M-V": 2.84}, "agreement": "The slab's 4 methods with dispersion span 0.43 eV, or 17% of r²SCAN+rVV10's value.", "zero_point_term_to_add_eV": {"r²SCAN+rVV10": 0.05}}, {"quantity": "adsorption energy", "definition": "The energy of the adsorbed complex less that of the reactants apart. It's negative where the gas binds, before it reacts. Only places near the reacting sites were searched.", "eV": {"r²SCAN+rVV10": -0.88, "CCSD(T) on a cluster": -0.73, "HSE06-D3(BJ)": -0.73, "rev-vdW-DF2": -0.75, "RPBE": -0.22, "ωB97M-V": -0.8}, "agreement": "The slab's 4 methods with dispersion agree on the sign, and span 0.15 eV, or 17% of r²SCAN+rVV10's value. RPBE, without dispersion, has the same sign as r²SCAN+rVV10.", "zero_point_term_to_add_eV": {"r²SCAN+rVV10": 0.17}}, {"quantity": "reaction energy", "definition": "The energy of the products apart less that of the reactants apart. It's negative where the step releases energy. The surface after was relaxed from this path's end, and may not be in its lowest form.", "eV": {"r²SCAN+rVV10": -1.99, "CCSD(T) on a cluster": -2.03, "HSE06-D3(BJ)": -1.78, "rev-vdW-DF2": -1.82, "RPBE": -1.44, "ωB97M-V": -2.02}, "agreement": "The slab's 4 methods with dispersion agree on the sign, and span 0.24 eV, or 12% of r²SCAN+rVV10's value. RPBE, without dispersion, has the same sign as r²SCAN+rVV10.", "zero_point_term_to_add_eV": {"r²SCAN+rVV10": 0.04}}, {"quantity": "reaction energy before anything leaves", "definition": "The energy of the path's end less that of the reactants apart.", "eV": {"r²SCAN+rVV10": -2.23, "CCSD(T) on a cluster": -2.26, "HSE06-D3(BJ)": -1.97, "rev-vdW-DF2": -2.0, "RPBE": -1.33, "ωB97M-V": -2.26}, "agreement": "The slab's 4 methods with dispersion agree on the sign, and span 0.29 eV, or 13% of r²SCAN+rVV10's value. RPBE, without dispersion, has the same sign as r²SCAN+rVV10.", "zero_point_term_to_add_eV": {"r²SCAN+rVV10": 0.11}}, {"quantity": "desorption energy of what leaves", "definition": "The energy of the products apart less that of the path's end. It includes the surface's relaxation afterwards, and no barrier to it was searched for.", "eV": {"r²SCAN+rVV10": 0.24, "CCSD(T) on a cluster": 0.23, "HSE06-D3(BJ)": 0.19, "rev-vdW-DF2": 0.18, "RPBE": -0.1, "ωB97M-V": 0.24}, "agreement": "The slab's 4 methods with dispersion agree on the sign, and span 0.06 eV, or 25% of r²SCAN+rVV10's value. RPBE, without dispersion, has the opposite sign to r²SCAN+rVV10.", "zero_point_term_to_add_eV": {"r²SCAN+rVV10": -0.07}}], "rate_constants": {"about": "log₁₀ of rates in s⁻¹ over one saddle at one site, by harmonic transition-state theory. Each takes its method's energies, and r²SCAN+rVV10's quantum vibrations of the atoms that the zero-point terms cover, with those under 50 cm⁻¹ raised to that. The spread is that of the methods with dispersion. It isn't the whole error, since tunnelling, other paths, anharmonic motion and the other atoms' entropy are left out. None is given where a barrier is too low for the theory, or from a molecule that the method binds by under 3kT. They haven't been checked against measurements, and aren't rates of growth or etching.", "tables": [{"of": "From the adsorbed complex over the saddle. The molecule can desorb instead, so this doesn't rank gases by how readily they react.", "rates": [{"celsius": 25, "log10_per_second": {"r²SCAN+rVV10": -8.8, "CCSD(T) on a cluster": -13.9, "HSE06-D3(BJ)": -9.1, "rev-vdW-DF2": -8.3, "RPBE": null, "ωB97M-V": -11.7}, "spread_in_decades": 5.6}, {"celsius": 250, "log10_per_second": {"r²SCAN+rVV10": -0.5, "CCSD(T) on a cluster": -3.4, "HSE06-D3(BJ)": -0.7, "rev-vdW-DF2": -0.3, "RPBE": null, "ωB97M-V": -2.2}, "spread_in_decades": 3.1}, {"celsius": 600, "log10_per_second": {"r²SCAN+rVV10": 3.8, "CCSD(T) on a cluster": 2.0, "HSE06-D3(BJ)": 3.7, "rev-vdW-DF2": 3.9, "RPBE": null, "ωB97M-V": 2.8}, "spread_in_decades": 1.9}]}, {"of": "Backwards from the path's end over the saddle. The molecule can desorb instead, so this doesn't rank gases by how readily they react.", "rates": [{"celsius": 25, "log10_per_second": {"r²SCAN+rVV10": -32.7, "CCSD(T) on a cluster": -40.8, "HSE06-D3(BJ)": -31.0, "rev-vdW-DF2": -30.4, "RPBE": null, "ωB97M-V": -37.5}, "spread_in_decades": 10.4}, {"celsius": 250, "log10_per_second": {"r²SCAN+rVV10": -14.2, "CCSD(T) on a cluster": -18.8, "HSE06-D3(BJ)": null, "rev-vdW-DF2": null, "RPBE": null, "ωB97M-V": -16.9}}]}]}, "notes": ["Where two minima follow each other on the path, the saddle between them wasn't located. They can differ in conformation or in bonding.", "O85–H86 parted between intermediate 1 and the path's end, along a rough scan that rose by 0.01 eV at most and stayed below the highest saddle.", "A separate search over sites and conformers found no product of this equation alone that lies more than 0.05 eV below this path's.", "HSE06-D3(BJ)'s values are less sure, since the program warned of the saddle (dispersion reference change)."], "states": {"about": "All of these are r²SCAN+rVV10's, unless a key names another method. An atom's number is its place in the cell, and a bonded neighbour is any atom within about 1.3 times the sum of the covalent radii, which at a saddle can be a mere contact. Energies count from the surface before the step, with any arriving gas far away. An imaginary wavenumber is from DFT's curvature along a direction that the optimiser's model gave, so its size is a lower limit. Stiff vibrations are the harmonic ones above 1300 cm⁻¹, of the atoms around the reacting bonds alone. Bader's charges are left out where their basins were doubtful, and on a slab with covalent bonds between like atoms, where their signs can mislead. Löwdin's are on another scale, and are too positive by the electrons that their orbitals miss, as their mean shows. A slab's gap and edges are those of the whole thin slab at its k-points, surface states and underside included, so they aren't the material's own. Those points omit Γ, so they can overstate even the slab's gap, and serve only to compare states. Where a molecule has no bound empty level, its LUMO is a state of its box. The dipole is the whole cell's, and is positive where its positive end is on top.", "in_order": [{"state": "the surface before the step", "is": "a minimum", "lengths_Å": {"Si49–Si52": 2.38}, "stiff_vibrations_per_cm": [2163], "bonded_neighbours_Å": {"Si49": "F82 1.58, O80 1.61, O81 1.61, Si52 2.38", "Si52": "H75 1.49, Si43 2.36, Si44 2.36, Si49 2.38"}, "loewdin_charges_e": {"Si49": 1.56, "Si52": 0.04, "mean of all atoms": 0.04}, "gap_eV": {"r²SCAN+rVV10": 1.78, "HSE06-D3(BJ)": 2.23}, "band_edges_from_the_vacuum_eV": {"r²SCAN+rVV10": {"highest_filled": -5.53, "lowest_empty": -3.75}, "HSE06-D3(BJ)": {"highest_filled": -5.81, "lowest_empty": -3.58}}, "dipole_e_Å": -0.19}, {"state": "the first arriving gas", "is": "a molecule of HF", "lengths_Å": {"F83–H84": 0.92}, "stiff_vibrations_per_cm": [4095], "bonded_neighbours_Å": {"F83": "H84 0.92", "H84": "F83 0.92"}, "loewdin_charges_e": {"F83": -0.46, "H84": 0.53, "mean of all atoms": 0.04}, "homo_lumo_gap_eV": {"r²SCAN+rVV10": 9.73, "HSE06-D3(BJ)": 10.74}}, {"state": "the second arriving gas", "is": "a molecule of H₂O", "lengths_Å": {"O85–H86": 0.96}, "stiff_vibrations_per_cm": [1643, 3811, 3912], "bonded_neighbours_Å": {"O85": "H86 0.96, H87 0.96", "H86": "O85 0.96"}, "loewdin_charges_e": {"O85": -0.73, "H86": 0.43, "mean of all atoms": 0.04}, "homo_lumo_gap_eV": {"r²SCAN+rVV10": 7.22, "HSE06-D3(BJ)": 7.97}}, {"state": "the adsorbed complex", "is": "a minimum off the path, the lowest that was found with the gas whole, which may lie at another site", "energy_eV": -0.88, "lengths_Å": {"O85–H84": 1.54, "F83–H84": 0.97, "O85–H86": 0.97, "F83–Si49": 2.93, "H86–F82": 2.14}, "stiff_vibrations_per_cm": [1641, 2184, 3061, 3747, 3823], "bonded_neighbours_Å": {"Si49": "F82 1.60, O81 1.61, O80 1.62, Si52 2.37", "F82": "Si49 1.60", "F83": "H84 0.97", "H84": "F83 0.97", "O85": "H87 0.97, H86 0.97", "H86": "O85 0.97"}, "loewdin_charges_e": {"Si49": 1.53, "F82": -0.48, "F83": -0.49, "H84": 0.46, "O85": -0.65, "H86": 0.43, "mean of all atoms": 0.04}, "gap_eV": {"r²SCAN+rVV10": 1.8, "HSE06-D3(BJ)": 2.25}, "dipole_e_Å": -0.11}, {"state": "the path's start", "is": "a minimum", "energy_eV": -0.75, "lengths_Å": {"Si49–F83": 3.03, "O85–H84": 1.61, "Si52–H86": 3.52, "F83–H84": 0.96, "O85–H86": 0.96, "Si49–Si52": 2.38}}, {"state": "the saddle", "is": "a saddle", "energy_eV": 0.32, "lengths_Å": {"Si49–F83": 1.68, "O85–H84": 1.02, "Si52–H86": 2.35, "F83–H84": 1.48, "O85–H86": 1.03, "Si49–Si52": 2.92}, "angles_deg": {"H84–F83–Si49": 141, "Si52–Si49–F83": 78, "F83–H84–O85": 169, "H86–O85–H84": 101, "O85–H86–Si52": 130, "Si49–Si52–H86": 92}, "imaginary_wavenumber_per_cm": 120, "stiff_vibrations_per_cm": [1625, 1687, 1765, 2587, 2865, 3068], "bonded_neighbours_Å": {"Si49": "F82 1.60, F83 1.68, O80 1.60, O81 1.62, Si52 2.92", "Si52": "H75 1.56, Si43 2.36, Si44 2.36, Si49 2.92", "F83": "Si49 1.68", "H84": "O85 1.02", "O85": "H87 1.00, H84 1.02, H86 1.03", "H86": "O85 1.03"}, "loewdin_charges_e": {"Si49": 1.81, "Si52": -0.14, "F83": -0.47, "H84": 0.44, "O85": -0.49, "H86": 0.4, "mean of all atoms": 0.04}, "gap_eV": {"r²SCAN+rVV10": 1.78, "HSE06-D3(BJ)": 2.22}, "dipole_e_Å": 0.18}, {"state": "intermediate 1", "is": "a minimum", "energy_eV": -0.03, "lengths_Å": {"Si49–F83": 1.61, "O85–H84": 0.99, "Si52–H86": 2.13, "F83–H84": 1.7, "O85–H86": 1.07, "Si49–Si52": 3.72}}, {"state": "the path's end", "is": "a minimum", "energy_eV": -2.23, "lengths_Å": {"Si49–F83": 1.58, "O85–H84": 0.96, "Si52–H86": 1.48, "F83–H84": 1.96, "O85–H86": 2.64, "Si49–Si52": 4.31}, "stiff_vibrations_per_cm": [1638, 2164, 2241, 3777, 3882], "bonded_neighbours_Å": {"Si49": "F82 1.58, F83 1.58, O81 1.59, O80 1.59", "Si52": "H86 1.48, H75 1.49, Si44 2.35, Si43 2.35", "F83": "Si49 1.58", "H84": "O85 0.96", "O85": "H87 0.96, H84 0.96", "H86": "Si52 1.48"}, "loewdin_charges_e": {"Si49": 1.97, "Si52": 0.3, "F83": -0.47, "H84": 0.41, "O85": -0.72, "H86": -0.06, "mean of all atoms": 0.04}, "gap_eV": {"r²SCAN+rVV10": 1.83, "HSE06-D3(BJ)": 2.28}, "dipole_e_Å": 0.09}, {"state": "the surface after the step", "is": "a minimum", "lengths_Å": {"Si49–F83": 1.57, "Si52–H86": 1.49, "Si49–Si52": 4.28}, "stiff_vibrations_per_cm": [2162, 2217], "bonded_neighbours_Å": {"Si49": "F83 1.57, F82 1.58, O80 1.59, O81 1.59", "Si52": "H86 1.49, H75 1.49, Si43 2.35, Si44 2.35", "F83": "Si49 1.57", "H86": "Si52 1.49"}, "loewdin_charges_e": {"Si49": 1.98, "Si52": 0.28, "F83": -0.47, "H86": -0.05, "mean of all atoms": 0.04}, "gap_eV": {"r²SCAN+rVV10": 1.84, "HSE06-D3(BJ)": 2.29}, "band_edges_from_the_vacuum_eV": {"r²SCAN+rVV10": {"highest_filled": -5.52, "lowest_empty": -3.68}, "HSE06-D3(BJ)": {"highest_filled": -5.79, "lowest_empty": -3.49}}, "dipole_e_Å": -0.14}, {"state": "the leaving gas", "is": "a molecule of H₂O", "lengths_Å": {"O85–H84": 0.96}, "stiff_vibrations_per_cm": [1642, 3811, 3913], "bonded_neighbours_Å": {"H84": "O85 0.96", "O85": "H87 0.96, H84 0.96"}, "loewdin_charges_e": {"H84": 0.43, "O85": -0.73, "mean of all atoms": 0.04}, "homo_lumo_gap_eV": {"r²SCAN+rVV10": 7.22, "HSE06-D3(BJ)": 7.97}}]}, "structures": {"about": "Positions in Å of the reacting groups and the atoms that hold them, with the vacuum along +z. The minima and saddles are r²SCAN+rVV10's. The slab is periodic in its plane, so two bonded atoms may be printed a cell apart.", "the path's start": "Si43 4.00 1.42 13.80; Si44 6.72 4.17 13.72; Si49 3.47 4.69 15.70; Si52 5.11 3.10 15.06; H75 5.80 2.56 16.26; O80 1.97 4.28 15.26; O81 3.60 6.13 14.97; F82 3.51 4.96 17.25; F83 3.32 2.12 17.30; H84 3.94 1.40 17.42; O85 5.01 0.20 17.56; H86 5.86 0.37 17.15; H87 4.73 -0.66 17.24", "the saddle": "Si43 4.05 1.47 13.75; Si44 6.71 4.14 13.78; Si49 2.95 5.12 16.01; Si52 4.94 3.23 15.04; H75 5.71 2.42 16.14; O80 1.75 4.86 14.98; O81 3.94 6.13 15.23; F82 2.39 6.17 17.09; F83 2.88 3.91 17.19; H84 3.41 2.57 17.48; O85 3.92 1.69 17.55; H86 4.74 1.89 16.97; H87 3.37 1.01 17.06", "the path's end": "Si43 4.02 1.42 13.80; Si44 6.77 4.13 13.73; Si49 2.55 5.76 15.88; Si52 5.49 2.71 15.10; H75 6.44 1.80 15.79; O80 1.38 4.93 15.19; O81 3.77 5.77 14.86; F82 2.09 7.23 16.24; F83 2.97 5.13 17.26; H84 2.90 3.22 17.70; O85 2.87 2.29 17.46; H86 4.79 3.52 16.13; H87 2.18 1.91 18.00"}, "run_times": ["relaxations with the learned potential PET-MAD and D3(BJ) (82 atoms): 106 s on 8 vCPUs (AMD EPYC).", "r²SCAN+rVV10 relaxation, with the learned potential PET-MAD choosing the steps, 10 runs (82 to 87 atoms): 79 to 171 s each on 16 vCPUs (AMD EPYC 9755, Intel Xeon, Intel Xeon 6975P-C).", "r²SCAN+rVV10 single point, with a search for lower electronic states, 14 runs (82 to 87 atoms): 44 to 191 s each on 16 vCPUs (AMD EPYC, AMD EPYC 9755, Intel Xeon).", "search for the step's paths with the learned potential PET-MAD and D3(BJ) (87 atoms): 5,138 s on 16 vCPUs (AMD EPYC).", "starts for a second search with the learned potential PET-MAD and D3(BJ) (87 atoms): 344 s on 8 vCPUs (AMD EPYC).", "searches for saddles and their ends with a learned potential, and not DFT (87 atoms): 29 s on one shared H100.", "single points on a second search's paths with the learned potential PET-MAD and D3(BJ) (87 atoms): 34 s on 4 vCPUs (Intel Xeon).", "r²SCAN+rVV10 relaxation of a molecule in the DFT code, with the learned potential PET-MAD choosing the steps, 3 runs (2 to 3 atoms): 11 to 31 s each on 8 vCPUs (AMD EPYC, Intel Xeon).", "r²SCAN+rVV10 single point of a molecule in the DFT code, with a search for lower electronic states, 3 runs (2 to 3 atoms): 12 to 31 s each on 8 vCPUs (AMD EPYC, Intel Xeon).", "r²SCAN+rVV10 search for saddles and their ends in the DFT code, with the learned potential PET-MAD choosing the steps (87 atoms): 1,034 s on 16 vCPUs (AMD EPYC).", "search for the lowest product with the learned potential PET-MAD and D3(BJ), 2 runs (84 to 87 atoms): 266 to 298 s each on 16 vCPUs (AMD EPYC).", "first guesses at the step's saddles with the learned potential PET-MAD and D3(BJ) (84 atoms): 257 s on 16 vCPUs (AMD EPYC).", "relaxations with a learned potential, and not DFT (84 atoms): 32 s on one shared H100.", "checks of the proposed structures with the learned potential PET-MAD and D3(BJ) (84 atoms): 20 s on 8 vCPUs (AMD EPYC).", "rev-vdW-DF2 single point of a molecule in the DFT code, with a search for lower electronic states, 3 runs (2 to 3 atoms): 9 to 34 s each on 8 vCPUs (AMD EPYC, Intel Xeon).", "RPBE single point of a molecule in the DFT code, with a search for lower electronic states, 3 runs (2 to 3 atoms): 6 to 15 s each on 8 vCPUs (AMD EPYC, Intel Xeon).", "HSE06-D3(BJ) single point of a molecule in the DFT code, with a search for lower electronic states, 3 runs (2 to 3 atoms): 12 to 25 s each on 8 vCPUs (AMD EPYC, Intel Xeon).", "ωB97M-V single point of a molecule in the DFT code, with a search for lower electronic states, 3 runs (2 to 3 atoms): 30 to 74 s each on 8 vCPUs (AMD EPYC, Intel Xeon).", "rev-vdW-DF2 single point, with a search for lower electronic states (82 atoms): 59 s on 16 vCPUs (Intel Xeon).", "RPBE single point, with a search for lower electronic states (82 atoms): 41 s on 16 vCPUs (AMD EPYC).", "HSE06-D3(BJ) single point, with a search for lower electronic states (82 atoms): 528 s on 16 vCPUs (Intel Xeon).", "ωB97M-V single point, with a search for lower electronic states (82 atoms): 1,444 s on 16 vCPUs (Intel Xeon).", "rev-vdW-DF2 single points on 4 structures in the DFT code, with a search for lower electronic states (87 atoms): 367 s on 16 vCPUs (AMD EPYC 9755).", "RPBE single points on 4 structures in the DFT code, with a search for lower electronic states (87 atoms): 240 s on 16 vCPUs (Intel Xeon 6975P-C).", "HSE06-D3(BJ) single points on 4 structures in the DFT code, with a search for lower electronic states (87 atoms): 1,471 s on 16 vCPUs (AMD EPYC).", "ωB97M-V single points on 4 structures in the DFT code, with a search for lower electronic states (87 atoms): 7,232 s on 16 vCPUs (Intel Xeon).", "r²SCAN+rVV10 force constants by finite differences in the DFT code, 5 runs (82 to 87 atoms): 925 to 1,575 s each on 16 vCPUs (AMD EPYC 9755, Intel Xeon).", "r²SCAN+rVV10 force constants by finite differences in the DFT code, 3 runs (2 to 3 atoms): 25 to 92 s each on 8 vCPUs (AMD EPYC, Intel Xeon).", "search for adsorbed complexes with the learned potential PET-MAD and D3(BJ), 2 runs (87 atoms): 322 to 372 s each on 16 vCPUs (Intel Xeon).", "single points of a molecule or a capped cluster in HSE06-D3(BJ), ωB97M-V, r²SCAN+rVV10, in a triple-zeta basis, in the DFT code, 8 runs (2 to 21 atoms): 3 to 31 s each on 8 vCPUs (AMD EPYC, Intel Xeon).", "CCSD(T) of a molecule or a capped cluster in a triple-zeta basis, with MP2 in a quadruple-zeta one, in the DFT code, 5 runs (16 to 21 atoms): 100 to 410 s each on 16 vCPUs (AMD EPYC, Intel Xeon).", "CCSD(T) of a molecule or a capped cluster in a triple-zeta basis, with MP2 in a quadruple-zeta one, in the DFT code, 3 runs (2 to 3 atoms): 4 to 6 s each on 8 vCPUs (AMD EPYC, Intel Xeon)."]}